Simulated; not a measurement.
{"formula": "GaAl2Sb3", "space_group": "Cc", "property": "point defect", "of": {"defect": "Si on Al's site", "site": ["Al", "4a", -0.0003, 0.2496, 0.5]}, "method": {"name": "HSE06 supercell at one k-point, with the atoms held where r²SCAN+rVV10 left them after a search in PBEsol, and corrected for its size", "program": "VASP 6.6.1, with our DFT code for the band gap and the permittivities, and pydefect 0.10.1 for the correction", "known_error": "Twenty donors' levels were 0.13 eV from measured ones on average, but the eight deeper than 0.1 eV were 0.3 off and the worst 1.2."}, "notes": ["Charges from +1 to −3 were calculated, in a supercell of 48 atoms whose images lie 11.5 Å apart. There, at one mean-value k-point, away from Γ, VASP relaxed 19 defect structures with PBEsol, and then, with r²SCAN+rVV10, the best at each charge that the defect held. A relaxation stops, often at its first step in the second functional, once it is predicted to gain under 4 meV more in the first or 8 meV in the second, and that gain is counted. One that runs out of steps may have up to 50 meV left. The size correction (after Kumagai and Oba) uses a static permittivity of 12.7 to 12.8 by axis. Of two sites it is on the one that is lowest at a charge of +1, by 0.00 eV in PBEsol. Its other charges were started only there, and on another site its levels may differ.", "Only the nearest neighbours are listed, so longer bonds may be left out.", "The remaining notes are on the crystal's structure and ground state.", "The gap in r²SCAN+rVV10 is typically 20 to 30% too narrow, by our tests.", "With spin–orbit coupling a gap in r²SCAN+rVV10 is usually too narrow, so it needn't be nearer the real one than the gap without."], "caution": "Some of these results are doubtful; see the notes after them.", "values": {"host_band_gap_eV": 1.58, "stable_charges": [1, 0, -1], "transition_levels": [{"charges": "+1/0", "above_valence_band_eV": null, "below_conduction_band_eV": null}, {"charges": "0/-1", "above_valence_band_eV": null, "below_conduction_band_eV": null}]}, "structure": {"cell": {"a": 7.518, "b": 13.024, "c": 7.519, "beta": 109.38}, "sites": [["Ga", "4a", 0, 0.0828, 0], ["Al", "4a", -0.0003, 0.2496, 0.5], ["Al", "4a", 0.0005, 0.4165, 1.0003], ["Sb", "4a", 0.1244, 0.0826, 0.3736], ["Sb", "4a", 0.1244, 0.2489, 0.8752], ["Sb", "4a", 0.1266, 0.4166, 0.3756]], "relaxed_in": "r²SCAN+rVV10", "starting_structure": "a calculated one from the Alexandria database"}, "ground_state": {"method": "r²SCAN+rVV10", "program": "our DFT code", "energy_above_hull_meV_per_atom": 3, "magnetic_order": "none"}, "notes_on_the_results": {"notes": ["VASP then ran HSE06 on four of the defect's structures and on the perfect cell, with the atoms held. Those are the states that were stable in r²SCAN or might become so, and the hybrid hasn't tested any other charge. The valence-band top is the perfect cell's highest level, moved by r²SCAN's step from its k-point to the true top, and the gap of 1.6 eV is HSE06's by our DFT code. These values leave out spin–orbit coupling, which narrows the ground state's gap by 0.21 eV.", "A carrier is widely spread in the hybrid. In so small a cell its exchange with itself and the size correction then make its level too deep, so that isn't settled.", "As the Fermi level rises through the gap, the defect's charge goes from +1 to 0, then −1. (+1/0) isn't settled, and came out 1.47 eV above the valence-band top and 0.12 eV below the conduction-band bottom. (0/−1) isn't settled, and came out 1.49 eV above the valence-band top and 0.10 eV below the conduction-band bottom.", "Counting from the valence-band top, the study from r²SCAN+rVV10's energies, in the same gap, has (+1/−1) at 1.36 eV.", "At a charge of +1, it has 4 Sb at 2.62 Å, where Al had 4 Sb at 2.66 Å. At a charge of 0, with one unpaired electron and 44% of the atoms' spin on one Si and one Sb, it has 4 Sb at 2.64 to 2.68 Å, where Al had 4 Sb at 2.66 Å. At a charge of −1, it has 3 Sb at 2.65 Å and 2 Al at 2.93 to 3.10 Å, where Al had 4 Sb at 2.66 Å (of which 1 Sb is now 4.05 Å away), and lies 1.7 Å off the site.", "At a charge of 0 a carrier has a wide orbital, which in so small a cell gains up to 0.09 eV too much by exchange with itself, so it may be bound that much less."]}, "run_times": {"this_property": ["Our DFT code, r²SCAN single point, 2 runs (12 atoms): 10 s (3×3×3 k-mesh) and 43 s (5×5×5 k-mesh) on 4 vCPUs.", "Our DFT code, r²SCAN single point with band energies (12 atoms, 3×3×3 k-mesh, bands at 76 k-points): 12 s on 16 vCPUs (Intel Xeon).", "Our DFT code, r²SCAN single point with band energies, 4 runs (12 atoms): from 11 s (3×3×3 k-mesh, bands at 9 k-points) to 20 s (4×4×4 k-mesh, bands at 4 k-points) on 4 vCPUs (AMD EPYC), summing to 67 s.", "Our DFT code, HSE06 single point with band energies (12 atoms, 36 k-points, bands at 2 k-points): 2.2 min on 16 vCPUs (AMD EPYC).", "Our DFT code, r²SCAN DFPT Γ-point phonons, permittivity and Born charges with their ground state (12 atoms, 4×4×4 k-mesh, 6×6×6 k-mesh for the density and further k-points of its own for the field's response): 4.3 min on 16 vCPUs (AMD EPYC).", "pydefect, finite-size charge corrections, 23 runs: 2 to 3 s each on 4 vCPUs, summing to 51 s.", "Its runs, timed or not, include those on the perfect crystal, and the semilocal search for the defect's structures."]}}